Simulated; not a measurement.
{"formula": "C14H32N6", "space_group": "P-1", "property": "refractive index and optical absorption", "method": {"name": "r²SCAN+rVV10 by independent particles, moved to HSE06's gap, without excitons, local fields, phonons or spin–orbit coupling", "program": "dft", "known_error": "In our tests on three crystals of molecules or rare-gas atoms the refractive index was 6 to 9% too high, partly because their relaxed cells are denser than the measured ones."}, "notes": ["The onsets rest on HSE06's gap, which is too narrow in such crystals, and leave out excitons, which lower a real edge and so take back much of that error, or reverse it. In our two tests, that gap lay 0.3 and 0.4 eV above the measured edge of absorption.", "Coordinates of k are in the reciprocal axes of the conventional cell.", "The remaining notes are on the crystal's structure and ground state.", "In a crystal of molecules, the gap in r²SCAN+rVV10 was typically 35 to 45% narrower than by G₀W₀ in our tests."], "values": {"refractive_index_at_long_wavelengths": 1.64, "electronic_permittivity": 2.7, "refractive_index_at_589_nm": 1.66, "refractive_index_at_589_nm_by_polarisation": {"at 45° from a": 1.65, "at 42° from c": 1.66, "at 13° from b": 1.68}, "birefringence_at_long_wavelengths": 0.027, "birefringence_at_589_nm": 0.032, "abbe_number": 52, "onset_of_direct_absorption_at_1_per_μm_eV": 5.4, "onset_above_band_gap_eV": 0.2, "onset_of_direct_absorption_at_10_per_μm_eV": 5.53, "direct_absorption_at_589_nm_per_μm": 0, "efficiency_of_an_ideal_solar_cell_0.5_μm_thick_by_direct_absorption_percent": 0.0}, "structure": {"cell": {"a": 6.14, "b": 6.347, "c": 10.465, "alpha": 98.66, "beta": 92.85, "gamma": 109.96}, "sites": [["C", "2i", 0.0273, 0.4737, 0.0665], ["C", "2i", 0.0383, 0.8054, 0.3427], ["C", "2i", 0.1775, 0.6599, 0.2898], ["C", "2i", 0.3521, 0.1814, 0.4091], ["C", "2i", 0.4047, 0.0402, 0.8444], ["C", "2i", 0.4364, 0.7105, 0.1192], ["C", "2i", 0.423, 0.7586, 0.6564], ["H", "2i", 0.0246, 0.804, 0.4465], ["H", "2i", 0.0822, 0.3233, 0.0524], ["H", "2i", 0.0958, 0.4829, 0.305], ["H", "2i", 0.1318, 0.5752, 0.8851], ["H", "2i", 0.1403, 0.267, 0.7058], ["H", "2i", 0.1683, 0.0374, 0.2294], ["H", "2i", 0.1767, 0.9093, 0.6806], ["H", "2i", 0.2423, 0.0243, 0.8888], ["H", "2i", 0.2847, 0.6376, 0.5837], ["H", "2i", 0.3523, 0.7289, 0.3421], ["H", "2i", 0.3361, 0.3437, 0.4518], ["H", "2i", 0.3687, 0.0958, 0.4903], ["H", "2i", 0.4307, 0.6612, 0.0141], ["H", "2i", 0.4412, 0.6634, 0.734], ["H", "2i", 0.4875, 0.9395, 0.8918], ["H", "2i", 0.5155, 0.6032, 0.1642], ["N", "2i", 0.1373, 0.0421, 0.3243], ["N", "2i", 0.1994, 0.6685, 0.1514], ["N", "2i", 0.3506, 0.9481, 0.7057]], "relaxed_in": "r²SCAN+rVV10", "starting_structure": "a measured one from the Crystallography Open Database"}, "ground_state": {"method": "r²SCAN+rVV10", "program": "dft", "energy_above_hull_meV_per_atom": 149, "magnetic_order": "none"}, "notes_on_the_results": {"notes": ["Every transition is moved up by 1.06 eV, which makes the least direct gap 5.38 eV, as in HSE06. The band gap in HSE06 is 5.20 eV, and without phonons nothing is absorbed between the two.", "The transition across r²SCAN+rVV10's least direct gap, at the zone-boundary point k = (0.5, −0.5, 0.5), is forbidden or nearly so: its Kane energy 2|p|²/m is under 0.01 eV. The first transition at that point whose mean Kane energy is 1 eV or more lies 0.16 eV higher.", "Some polarisation reaches 1 per μm at 5.39 eV, and at 5.54 eV all of them do, a spread of 0.15 eV. The first polarisation lies at 27° from b and the last at 50° from a, 81° apart.", "Up to 12 eV, the mean ε₂, smoothed by 0.1 eV, has a peak of 1.2 at 6.1 eV.", "The remaining notes are on the crystal's structure and ground state.", "Its volume ends 6% smaller than in the measured structure from which it began. The calculation leaves out thermal and zero-point expansion."]}, "run_times": {"this_property": ["HSE06 single point with band energies (52 atoms, 18 k-points, bands at 7 k-points): 16 s on 16 vCPUs (AMD EPYC).", "r²SCAN+rVV10 single point with independent-particle optics (52 atoms, 48 k-points, 24-point k-mesh for the optics, 165 bands, k·p interpolation between the k-points): 22 s on 16 vCPUs (AMD EPYC).", "r²SCAN+rVV10 single point with independent-particle optics (52 atoms, 48 k-points, 1 k-point for the optics, 72 empty bands): 23 s on 16 vCPUs (Intel Xeon).", "Together these used 16 vCPU-minutes."]}}